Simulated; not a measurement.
{"formula": "La4RuRh2", "space_group": "C2/m", "property": "relaxed structure and formation energy", "method": {"name": "r²SCAN", "program": "dft", "known_error": "On alloys and other crystals with few anions or none in our tests, it missed measured formation enthalpies by 0.05 eV per atom and volumes by 1.5% on average. Its competing phases and elements may have used one too. Put on one zero, their energies agreed within 0.13 meV per atom in nine of ten, but about one magnetic run in fifty ended in another state."}, "notes": ["A learned potential took the relaxation's first steps, and DFT finished it. No distortion of lower symmetry was looked for, except any that an order of spins or orbitals brings, so the crystal may be unstable against one.", "The hull is built from a list of measured and predicted phases of these elements, in the same method. Most of those were relaxed by a learned potential and then loosely by DFT, which in a few left the potential's cell as it was.", "In our tests the cohesive energies of 22 transition metals missed by 0.4 eV per atom on average, and a compound carries its elements' errors in proportion.", "The states at the Fermi level are averaged over about 0.1 eV.", "A label such as La1 counts that element's sites, in the structure's order.", "The formation energy is relative to double hcp La, hcp Ru and fcc Rh.", "Our list of phases has no other structure of this formula, so none was compared."], "values": {"formation_energy_eV_per_atom": -0.563, "energy_above_hull_meV_per_atom": 38, "cohesive_energy_eV_per_atom": 5.26, "band_gap_eV": 0.0, "states_at_fermi_level_per_eV_per_atom": 0.5, "unenhanced_sommerfeld_coefficient_mJ_per_K2_per_mol_of_atoms": 1.18, "density_g_per_cm3": 7.97, "volume_Å3_per_atom": 25.66, "magnetic_order": "none", "dimensions_of_bonding": 3, "is_polar": false, "nearest_neighbours_Å": {"La–Ru": 2.83, "La–Rh": 2.87}, "neighbours": {"La1": "1 Ru at 2.90 Å, 5 Rh (2 at 2.92, 1 at 3.17 and 2 at 3.47 Å) and 9 La at 3.65 to 4.11 Å", "La2": "2 Ru at 2.83 Å, 2 Rh at 2.87 Å and 9 La at 3.51 to 4.11 Å [1 more Rh at 3.79 Å]", "Ru": "6 La (4 at 2.83 and 2 at 2.90 Å) and 2 Rh at 3.23 Å", "Rh": "7 La at 2.87 to 3.47 Å, 1 Rh at 3.01 Å and 1 Ru at 3.23 Å"}, "lowest_mixture_of_other_formulas": [{"formula": "LaRh", "space_group": "P6_3/mmc", "share_of_atoms": 0.571, "formation_energy_eV_per_atom": -0.812, "structure_is_from": "Alexandria"}, {"formula": "La2Ru", "space_group": "Pnma", "share_of_atoms": 0.429, "formation_energy_eV_per_atom": -0.319, "structure_is_from": "OQMD"}], "energy_above_that_mixture_meV_per_atom": 38}, "structure": {"cell": {"a": 11.754, "b": 4.321, "c": 8.951, "beta": 127.8}, "sites": [["La", "4i", 0.0803, 0, 0.3781], ["La", "4i", 0.3122, 0, 0.9098], ["Ru", "2a", 0, 0, 0], ["Rh", "4i", 0.3389, 0, 0.3544]], "relaxed_in": "r²SCAN", "before_relaxation": {"source": "a calculated one from the Alexandria database", "space_group": "C2/m", "cell": {"a": 11.702, "b": 4.374, "c": 8.905, "beta": 127.28}, "sites": [["La", "4i", 0.0811, 0, 0.3774], ["La", "4i", 0.3128, 0, 0.9116], ["Ru", "2a", 0, 0, 0], ["Rh", "4i", 0.3399, 0, 0.3525]]}}, "notes_on_the_results": {"notes": ["The relaxed crystal is itself among the listed phases, one from Alexandria.", "No lower state came from starting with parallel spins."]}, "run_times": {"relaxation_and_ground_state": ["The learned potential PET-MAD, first guess at the structure, which DFT may not use (7 atoms): 12 s on 4 vCPUs (AMD EPYC).", "r²SCAN single point, 4 runs (7 atoms): from 13 s (180 k-points, light settings) to 24 s (180 k-points, spin-polarised, light settings) on 4 vCPUs (AMD EPYC), summing to 77 s.", "r²SCAN single point (7 atoms, 540 k-points): 18 s on 16 vCPUs (AMD EPYC).", "r²SCAN relaxation (7 atoms, 240 k-points, 9 steps): 26 s on 16 vCPUs (AMD EPYC).", "r²SCAN single point with band energies (7 atoms, 288 k-points, bands at 347 k-points): 23 s on 16 vCPUs (AMD EPYC).", "Together these used 24 vCPU-minutes."]}}